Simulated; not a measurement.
{"material": "amorphous Si₇₆H₂₄ at 2.129 g/cm³", "nominal_atomic_percent": {"H": 24.0, "Si": 76.0}, "how_its_cells_were_made": "Learned potentials (NEPs) cooled 6 melts of about 118 atoms (starting temperature 1900 to 2200 K) at 4.6 to 290 K/ps, at the stated density. Of several coolings of each, the amorphous one of lowest energy was annealed by the learned potential PET-MAD. The amorphous ones were 6 from NEP89. VASP, in r²SCAN+rVV10 without spin, then relaxed each glass's atoms at 0 K. Springs hindered gas molecules from forming while it was hot. The density is an input. So fast a quench leaves far more dangling bonds than a real film has, and the composition may really crystallise or unmix.", "cell": "Number 1 of 6. One cell's values scatter about the glass's.", "atoms_in_the_cell": {"H": 28, "Si": 89}, "structure": {"method": "A learned potential's quench, last relaxed in r²SCAN+rVV10 by our DFT code.", "cubic_cell_side_angstrom": 12.539, "positions_angstrom": {"H": [[3.62, 8.76, 9.63], [6.6, 11.86, 2.71], [9.61, 1.81, 11.45], [7.53, 4.13, 3.11], [4.58, 11.51, 7.65], [7.82, 2.51, 5.14], [9.14, 5.7, 2.27], [10.11, 12.43, 9.96], [11.7, 10.63, 10.2], [4.63, 1.76, 10.82], [1.25, 11.83, 9.87], [0.59, 1.17, 10.74], [5.82, 0.91, 0.38], [10.26, 3.85, 9.19], [9.36, 5.03, 0.05], [0.71, 10.44, 11.98], [4.53, 3.85, 10.32], [8.01, 12.53, 10.71], [7.29, 4.88, 12.07], [9.46, 11.05, 5.84], [7.22, 10.9, 9.42], [11.46, 4.16, 12.03], [7.44, 12.09, 0.39], [11.49, 2.48, 9.66], [6.84, 3.16, 1.06], [4.95, 3.73, 12.21], [8.3, 1.11, 9.37], [11.75, 5.32, 8.66]], "Si": [[8.49, 8.44, 6.06], [5.1, 8.62, 9.88], [3.84, 3.34, 4.06], [9.66, 9.73, 8.05], [6.99, 0.04, 6.8], [7.36, 10.56, 7.97], [0.86, 3.77, 6.18], [0.26, 10.51, 5.17], [0.18, 1.77, 9.23], [10.43, 8.17, 4.83], [7.87, 7.94, 0.29], [3.72, 2.22, 7.71], [8.39, 6.58, 9.49], [2.37, 10.86, 9.8], [5.88, 8.78, 7.72], [4.26, 8.43, 1.86], [5.21, 0.12, 5.24], [7.8, 5.7, 5.51], [2.0, 2.18, 4.78], [9.66, 12.52, 3.47], [4.82, 6.79, 11.24], [11.59, 6.22, 4.62], [3.91, 8.97, 6.46], [10.81, 5.36, 0.13], [1.09, 0.2, 1.25], [0.11, 6.27, 9.39], [9.39, 4.78, 8.42], [3.24, 10.35, 11.89], [5.43, 1.69, 3.39], [7.15, 10.48, 2.46], [9.01, 9.71, 11.71], [9.52, 1.88, 2.17], [10.38, 11.32, 0.17], [3.2, 11.84, 1.19], [3.48, 4.82, 2.31], [0.24, 1.76, 12.27], [10.98, 0.98, 6.26], [7.34, 2.82, 2.43], [2.13, 9.5, 7.92], [10.86, 11.38, 9.21], [4.63, 1.13, 1.25], [9.39, 10.71, 2.14], [7.31, 3.74, 8.15], [6.08, 9.31, 0.8], [0.57, 7.72, 7.58], [1.56, 11.48, 6.79], [4.82, 10.39, 4.82], [9.8, 8.37, 10.0], [11.17, 3.17, 5.56], [1.3, 5.3, 1.38], [11.48, 9.18, 6.6], [12.53, 10.76, 0.72], [7.11, 6.85, 7.5], [11.59, 7.15, 11.25], [11.31, 3.01, 3.18], [4.93, 1.24, 9.45], [12.32, 12.53, 7.88], [4.76, 3.74, 6.18], [3.14, 8.05, 12.44], [3.83, 3.27, 0.54], [7.03, 3.54, 5.89], [1.71, 3.21, 8.33], [1.56, 9.13, 3.78], [5.42, 5.21, 7.89], [4.56, 6.66, 3.29], [1.82, 4.8, 10.0], [0.12, 8.77, 1.94], [0.93, 7.38, 0.25], [1.11, 6.15, 5.8], [4.48, 11.56, 9.16], [8.66, 7.1, 2.27], [7.47, 11.46, 11.57], [1.64, 3.71, 12.17], [7.08, 1.52, 8.63], [9.0, 12.47, 5.68], [0.5, 1.41, 3.17], [3.09, 0.61, 6.17], [6.89, 9.31, 4.48], [2.91, 7.42, 4.89], [11.79, 12.41, 4.34], [6.88, 7.05, 3.82], [3.4, 10.28, 2.95], [7.08, 6.23, 11.47], [4.09, 5.18, 9.81], [10.39, 8.69, 2.64], [11.74, 5.16, 2.39], [10.39, 1.2, 0.02], [10.02, 5.1, 6.1], [5.45, 10.45, 11.22]]}}, "density": {"method": "It's an input.", "g_per_cm3": 2.13}, "pressure": {"method": "The static pressure at that density, in r²SCAN+rVV10 by our DFT code.", "known_error": "It was within 1.5 GPa of VASP's in 19 films. It depends on the quench, and isn't a prediction of a deposited film's stress.", "gpa": 2.2}, "thermal_conductivity": {"method": "Calculated by the harmonic theory of Allen and Feldman, in r²SCAN+rVV10 without spin, by our plane-wave PAW DFT code. That relaxed the cell's atoms again at its volume, to 0.003 eV/Å, and found its force constants by perturbation theory, at 500 eV and the k-point (¼, ¼, ¼). They were interpolated to 4×4×4 wavevectors. The long-ranged forces of the Born charges are left out in this cell, where the filled and empty levels at that k-point, which may be a defect's, lie within 0.5 eV, and the levels there are smeared by 0.05 eV. A mode's diffusivity sums its couplings to the others by the heat flux, and we gave that sum's delta function a Gaussian's standard deviation of 1.2 meV, which is four spacings of the lower half of the modes. The modes have Bose–Einstein statistics, and the structure is frozen at every temperature. Anharmonicity, the long free paths of sound waves, any electrons' heat and a film's interfaces are left out.", "known_error": "It failed its check, and can read far too low. For 17 films of silicon nitride, silicon and carbon at room temperature, it gave a median 0.7 of the measured value, and 0.4 to 1.0 for eight in ten. It told them apart no better than one constant does. Hydrogenated silicon came out at a third of the measured value, and a bulk diamond-like carbon at under a tenth. Three carbon films read 0.8 to 1.5 at room temperature, and 0.4 to 0.9 at 100 K.", "cautions": ["Some of these results are doubtful; see the notes after them."], "at_300_k_w_per_m_k": 0.579, "along_x_y_and_z_at_300_k_w_per_m_k": [0.672, 0.533, 0.534], "by_temperature_w_per_m_k": {"100 K": 0.359, "150 K": 0.461, "200 K": 0.52, "250 K": 0.556, "300 K": 0.579, "400 K": 0.606, "500 K": 0.619, "600 K": 0.627}, "notes_on_the_results": {"cautions": ["In this cell, halving or doubling the Gaussian changes the value at 100 K by 11%."]}}, "run_times": ["r²SCAN+rVV10 relaxation, perturbation theory and Allen–Feldman sums in our DFT code (117 atoms): 1,780 s on 16 vCPUs (AMD EPYC)."]}